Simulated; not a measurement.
{"formula": "YSc7", "space_group": "Fm-3m", "property": "electric field gradients and quadrupole couplings", "method": {"name": "r²SCAN", "program": "dft", "known_error": "In our tests on 74 crystals, none a known magnet or with a U, 83 quadrupole couplings lay typically 10% from the measured ones, but small ones can be far off, and in four salts with nearly degenerate d orbitals Fe's Mössbauer splittings were mostly 1.6 to 3 times too large."}, "notes": ["The gradients are for atoms at rest. Vzz is the tensor's principal value of largest size. A coupling is the size of eQVzz/h, for the isotope's tabulated quadrupole moment Q (Stone, IAEA, INDC(NDS)-0833, 2021). A site's number counts its element's sites in the structure's order.", "The remaining notes are on the crystal's structure and ground state.", "r²SCAN can give a metal moments that are too large, or that the real one lacks, and can choose the wrong order."], "caution": "Some of these results are doubtful; see the notes after them.", "values": {"sites": {"Y": {"Vzz_1e21_V_per_m2": 0.2, "asymmetry": 0.0}, "Sc1": {"Vzz_1e21_V_per_m2": 0.54, "asymmetry": 0.0, "Vzz_axis": "along ⟨100⟩", "isotope": "45Sc", "quadrupole_coupling_size_MHz": 2.87, "highest_NQR_line_MHz": 0.616}, "Sc2": {"Vzz_1e21_V_per_m2": -0.61, "asymmetry": 0.61, "isotope": "45Sc", "quadrupole_coupling_size_MHz": 3.23, "highest_NQR_line_MHz": 0.665}}}, "structure": {"cell": {"a": 9.443}, "sites": [["Y", "4a", 0, 0, 0], ["Sc", "4b", 0.5, 0.5, 0.5], ["Sc", "24d", 0, 0.25, 0.25]], "relaxed_in": "r²SCAN", "starting_structure": "a calculated one from the Alexandria database"}, "ground_state": {"method": "r²SCAN", "program": "dft", "energy_above_hull_meV_per_atom": 90, "magnetic_order": "antiferromagnetic"}, "notes_on_the_results": {"notes": ["The structure's symmetry would allow no gradient at Sc1, but the magnetic order, or a distortion too slight to be shown, breaks that symmetry.", "At Y, a coarser mesh of k-points may change the gradient by up to a quarter, or by 0.04 × 10²¹ V/m² where it is small.", "The gradients are those of the magnetic state, whose order, uneven filling of the orbitals or slight distortion can give a site a gradient or an asymmetry that the structure's symmetry forbids. Where it makes a site's atoms differ, the largest is given. Vzz runs from −0.61 to −0.34 at Sc2. An NQR line leaves out the hyperfine field of that order, which would split it.", "The remaining notes are on the crystal's structure and ground state.", "Another structure of this formula, one from Alexandria in space group Immm, lies 38 meV per atom below the crystal.", "In its magnetic order, a distortion strains the crystal by up to 2.7% and shifts atoms by up to 0.04 Å, which is averaged out in the structure that is given."]}, "run_times": {"this_property": ["r²SCAN single point with electric field gradients, 2 runs (16 atoms, spin-polarised): 99 s (216 k-points) and 3.2 min (490 k-points) on 16 vCPUs (Intel Xeon)."]}}